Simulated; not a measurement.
{"formula": "Ca4YbO(BO3)3", "space_group": "Cm", "property": "spontaneous polarisation and its reversal", "method": {"name": "r²SCAN, by the Berry phase along a path from a relaxed non-polar structure, at 0 K", "program": "The DFT code, with our own scripts for that structure, the path, the branch and the barrier", "known_error": "The error of these figures isn't known, since our tests against measurement counted no such run."}, "notes": ["Of three far references that were found, DFT was given only the one that a learned potential, PET-OMat, chose after relaxing each itself. No value here is the potential's.", "References were sought only in the crystal's primitive cell. An antipolar order that needs a larger cell wasn't tried, and could lie far lower, even below the crystal.", "The search can miss a real ferroelectric, as in our tests it did NaNO₂, which reverses by turning its groups.", "The values leave out spin–orbit coupling.", "The remaining notes are on the crystal's structure and ground state.", "r²SCAN binds trivalent Yb too weakly, by about 0.6 eV for each Yb atom beyond its usual error, and divalent YbCl₂ by 0.4, in our tests against measurement. It also puts Yb's filled 4f levels too high, which narrows the gap of a compound of divalent Yb or closes it.", "Beside the open 4f shell of trivalent Ce, Eu or Yb, the gap in r²SCAN usually opens at the 4f levels, and was 4 to 8 times too narrow in our tests on five oxides.", "With spin–orbit coupling a gap in r²SCAN is usually too narrow, so it needn't be nearer the real one than the gap without.", "r²SCAN can choose the wrong magnetic order, or give one to a crystal that really has none."], "caution": "Some of these results are doubtful; see the notes after them.", "structure": {"cell": {"a": 8.028, "b": 15.98, "c": 3.497, "beta": 101.17}, "sites": [["Ca", "4b", 0, 0.1117, 0], ["Ca", "4b", 0.1192, 0.3165, 0.3235], ["Yb", "2a", 0.3632, 0, 0.6778], ["B", "2a", 0.7288, 0, 0.3711], ["B", "4b", 0.3081, 0.1932, 0.7534], ["O", "2a", 0.1935, 0, 0.0979], ["O", "2a", 0.5534, 0, 0.275], ["O", "4b", 0.148, 0.1732, 0.5573], ["O", "4b", 0.3156, 0.4254, 0.4189], ["O", "4b", 0.332, 0.2677, 0.9527], ["O", "4b", 0.4432, 0.1396, 0.7468]], "relaxed_in": "r²SCAN", "starting_structure": "a calculated one from the Open Quantum Materials Database"}, "values": {"spontaneous_polarisation_μC_per_cm2": null, "switching_barrier_upper_bound_meV_per_atom": null, "polar_well_depth_upper_bound_meV_per_atom": null, "ideal_switching_field_upper_bound_MV_per_cm": null}, "ground_state": {"method": "r²SCAN", "program": "dft", "energy_above_hull_meV_per_atom": 9, "magnetic_order": "ferromagnetic", "kind_of_order_is_decided_in_this_method": false}, "notes_on_the_results": {"notes": ["This run failed a check, so its figures are only in these notes, as calculated, and aren't given as values. The route that was found is so long and so high that it says little of the crystal's own polarisation.", "The polarisation came out as 29.0 μC/cm², along [−0.36 0 −1]. The polarisation is the change from the reference, a non-polar structure halfway to the reversed crystal, on the one branch that the Berry phase follows over 11 points of a path from there to the crystal, which are interpolated and not relaxed. It is the charge that this route carries, and one that moves other atoms, or turns whole molecules, can give another size or the opposite sign.", "Relaxed with its symmetry held, the reference has space group Immm, and came out 168 meV per atom above the crystal.", "With its own axes and origin, it has a = 3.626 Å, b = 8.304 Å and c = 16.026 Å, with Ca at 8l (0, 0.2096, 0.371), Yb at 2a (0, 0, 0), B at 2d (0.5, 0, 0.5), B at 4i (0, 0, 0.1948), O at 4h (0, 0.3258, 0.5), O at 4i (0, 0, 0.2787), O at 4j (0.5, 0, 0.4214) and O at 8l (0, 0.14, 0.1475).", "From the reference to the crystal, the crystal's sites move along the polarisation by Ca1 +0.09, Ca2 +0.58, Yb +0.06, B1 +0.16, B2 +0.11, O1 −0.19, O2 +0.19, O3 +0.34, O4 −0.34, O5 −0.50 and O6 +0.50 Å, measured from the mean of the O atoms. The largest shift in any direction is 1.22 Å, of Ca.", "Barrier to reversal: at most 181 meV per atom, at 62% of the way from the crystal to the reference. The points between the two are interpolated and not relaxed, so the hump may be far smaller or absent on a better path, and another route could be easier. Without the hump, the barrier would be the reference's own height.", "Ideal switching field: at most 191 MV/cm, from the path's steepest slope of the energy against the polarisation, with the whole crystal turning over at once. Real crystals switch at far lower fields, by moving the walls between domains, if they don't break down first.", "The path has a gap at every point that was calculated, and the reference's is 0.83 eV.", "The search found only far references, which take a large shear, or a shift of over 1.2 Å for some atom or 0.56 Å as a root mean square. A real crystal may well not switch by so long a route.", "The remaining notes are on the crystal's structure and ground state.", "The magnetic order is undecided, since the lowest states are too close to rank with confidence."]}, "run_times": {"this_property": ["The learned potential PET-OMat, screening of polarisation-switching paths (18 atoms, 3 paths): 37 s on 4 vCPUs (AMD EPYC).", "r²SCAN relaxation, 3 runs (18 atoms, spin-polarised): from 26 s (160 k-points, 2 steps) to 67 s (84 k-points, 8 steps) on 16 vCPUs (Intel Xeon), summing to 2.3 min.", "r²SCAN single point with band energies, 2 runs (18 atoms, 160 k-points, spin-polarised): 35 s (bands at 181 k-points) and 49 s (bands at 45 k-points) on 16 vCPUs (Intel Xeon).", "r²SCAN single point with Berry-phase polarisation, 11 runs (18 atoms, 144 k-points, spin-polarised): 79 s to 3.3 min each on 16 vCPUs, summing to 27 min.", "Together these used 8.4 vCPU-hours."]}}